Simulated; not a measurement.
{"formula": "FrHg2F7", "space_group": "Cmmm", "property": "band gap", "method": {"name": "HSE06, without phonons or spin–orbit coupling", "program": "dft", "known_error": "In our tests HSE06 left no gap in two magnets that are measured to have one of about 1 eV or more."}, "notes": ["The calculation keeps the crystal's symmetry, so it could miss a gap that needs orbitals or charges to order, or atoms to pair.", "The remaining notes are on the crystal's structure and ground state.", "Nearly all the compounds of Fr from which the hull is built are copies of like elements' compounds, so a missing competing phase is likelier than usual.", "Without a U, r²SCAN+rVV10 can turn an insulating oxide or halide with moments into a metal.", "r²SCAN+rVV10 can give a metal moments that are too large, or that the real one lacks, and can choose the wrong order."], "caution": "The crystal's structure or ground state is in some doubt; see the notes after the results.", "structure": {"cell": {"a": 6.473, "b": 13.01, "c": 4.306}, "sites": [["Fr", "2a", 0, 0, 0], ["Hg", "4j", 0, 0.3276, 0.5], ["F", "2c", 0.5, 0, 0.5], ["F", "4i", 0, 0.3234, 0], ["F", "8q", 0.188, 0.1558, 0.5]], "relaxed_in": "r²SCAN+rVV10", "starting_structure": "a guess, made by putting other elements into another crystal's structure, with its cell estimated from like compounds, by learned potentials and a fit to DFT's volumes"}, "values": {"band_gap_eV": 0.0, "sizes_of_the_largest_moments_within_atomic_spheres_μB": {"Hg": 0.32, "F": 0.25}}, "ground_state": {"method": "r²SCAN+rVV10", "program": "dft", "energy_above_hull_meV_per_atom": 29, "band_gap_eV": 0.0, "band_gap_with_spin_orbit_eV": 0.0, "magnetic_order": "antiferromagnetic", "kind_of_order_is_decided_in_this_method": false}, "notes_on_the_results": {"notes": ["The remaining notes are on the crystal's structure and ground state.", "The magnetic order is undecided, since the lowest states are too close to rank with confidence."]}, "run_times": {"this_property": ["HSE06 single point with band energies (20 atoms, 12 k-points, bands at 11 k-points, spin-polarised): 54 s on 32 vCPUs (AMD EPYC)."]}}